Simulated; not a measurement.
{"formula": "NbNiGe", "space_group": "Pnma", "property": "surface energy and work function", "of": {"face": "(0 0 1)", "termination": "Nb, with Ge at 0.44 Å beneath it as cut"}, "method": {"name": "r²SCAN on a slab", "program": "dft", "known_error": "In our r²SCAN tests, work functions were 0.2 eV too low on average and up to 0.7 (37 faces of 16 crystals), and five elements' mean surface energies within 21% of measurement; compounds' are untested."}, "notes": ["The slab has no spin, so any moment that Ni would take up at the face is left out.", "The surface stress is rough: in our test on one face of a metal, it went from 0.8 to 1.9 N/m with the mesh and the thickness.", "The cut breaks 25.4 Nb–Ni (2.84 to 2.96 Å), 16.9 Nb–Ge (2.71 Å), 8.5 Nb–Nb (3.32 Å) and 8.5 Ni–Ge (2.38 Å) bonds per nm², for the two new faces together.", "The slab is bare and stoichiometric. A learned potential (PET-OMat) chose its cut and starting positions, from which r²SCAN relaxed it. A reconstruction may have been missed, and no other thickness was tried."], "structure": {"cell": {"a": 6.295, "b": 3.756, "c": 7.173}, "sites": [["Nb", "4c", 0.0168, 0.25, 0.1768], ["Ni", "4c", 0.1592, 0.25, 0.5704], ["Ge", "4c", 0.2826, 0.25, 0.8847]], "relaxed_in": "r²SCAN", "starting_structure": "a calculated one from the Materials Project", "slab": {"atoms": 24, "thickness_A": 14.3, "surface_cell": {"a": 3.76, "b": 6.3, "gamma": 90.0}}}, "values": {"surface_energy_J_per_m2": 2.49, "work_function_eV": 4.12, "tensile_surface_stress_averaged_over_directions_N_per_m": 3.6, "outer_atoms_move_out_from_slab_middle_A": {"Nb": -0.22}}, "ground_state": {"method": "r²SCAN", "program": "dft", "energy_above_hull_meV_per_atom": 0, "magnetic_order": "none"}, "notes_on_the_results": {"notes": ["Another cut of this face gives 2.37 J/m²."]}, "run_times": {"this_property": ["The learned potential PET-OMat, first guess at the structure, which DFT may not use (12 atoms): 9 s on 4 vCPUs (Intel Xeon).", "The learned potential PET-OMat, screening and relaxations of candidate slabs, 3 runs (at most 112 atoms): from 47 s (1 face) to 2.8 min (14 faces) on 16 vCPUs (AMD EPYC), summing to 4.7 min.", "r²SCAN relaxation in a fixed cell, 6 runs (cell with vacuum): from 22 s (24 atoms, 60 k-points, 6 steps) to 1.9 min (60 atoms, 24 k-points, 5 steps) on 16 vCPUs (AMD EPYC), summing to 5.9 min.", "r²SCAN single point, 10 runs: from 21 s (12 atoms, 1,350 k-points) to 1.9 min (48 atoms, 60 k-points, cell with vacuum) on 16 vCPUs (AMD EPYC), summing to 7.9 min.", "Together these used 4.9 vCPU-hours.", "These runs were for 6 cuts of its faces together."]}}